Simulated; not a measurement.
{"property": "hyperfine couplings of a paramagnetic defect, as ESR and ENDOR would see them", "host": "hexagonal La₂O₃", "formula": "La2O3", "defect": "F on a site of O next to Si on a site of La", "symbol": "F_O–Si_La", "charge": 1, "spin_S": "1/2", "lies_on": "site 1 of O's 2 kinds (6 La at a mean 2.73 Å in the crystal)", "method": "Every coupling is calculated by DFT, and not measured, in the plane-wave PAW program VASP 6.6.1 (a patched build), with the tensors as in Szász, Hornos, Marsman and Gali (Phys. Rev. B 88, 075202). Each is under its method's name: the screened hybrid HSE06; DD-PBE0, an unscreened hybrid with a share of 1/ε∞ = 0.225 of exact exchange (with ε∞ from r²SCAN in our DFT code); the meta-GGA r²SCAN; or the GGA PBEsol. With less exact exchange a trapped carrier tends to spread further. The cell has 120 sites, on r²SCAN's lattice from our DFT code, with the Γ point alone, a cutoff of 400 eV and the PAW files F, La_GW, O and Si_GW. The starting structure and the spin came from an earlier search over sites, shapes and spins, in r²SCAN and HSE06 in our DFT code. HSE06 relaxed it at that spin, aiming at forces under 0.05 eV/Å. Each method was then made self-consistent at that one structure and spin, from HSE06's orbitals. The contact term includes VASP's perturbative term for the core's polarisation at F and O, which VASP finds with a GGA's potential in every method. It leaves out the frozen core's polarisation at La and Si. No quadrupole coupling is given for La, as the field gradient there depends too much on the PAW file or on spin–orbit coupling. The calculation is scalar-relativistic, with no spin–orbit coupling, and so has no g shift and no orbital term. It has no vibrations either. Nuclear spins, moments and abundances are from EasySpin's table, after Stone (IAEA INDC(NDS)-0658 and 0650).", "lab_check": "Couplings of a host's own d metal, or of a guest like it, with spin in its d shell are hardly checked, and may be as poor as those of other transition metals. For transition-metal guests' own nuclei, the method missed its check against 28 measured couplings: HSE06's median error in a coupling's size was 39%, with 8 within 30%. DD-PBE0's was 39%, r²SCAN's 51% and PBEsol's 48%. Even the 16 d³ and d⁵ ions of V to Fe, which have little orbital moment, were all too small in size in HSE06, by 30 to 57%. The 5 d⁷ and d⁸ ions of Co, Ni and Cu, whose orbital term is left out, were all too large, by 15 to 216%. For nuclei other than transition-metal guests' own, the method passed its check against 73 measured couplings of 45 centres: HSE06's median error in a coupling's size was 7%, with 65 within 30%. DD-PBE0's was 7%, r²SCAN's 10% and PBEsol's 19%. HSE06's median error in 16 measured quadrupole couplings' sizes was 8%, and 58 of 71 centres had the point group of their source's model. Signs weren't checked, and many of the measured values were read from abstracts or from others' tables. Another 8 measured centres have no finished calculation.", "known_error": "In tests in HSE06 on a few centres, the largest coupling of the atom with the most spin changed by up to 7% in a cell twice as large (5 centres, in SiC, AlN, Si₃N₄ and HfO₂), by up to 3% with a higher cutoff and finer grids (9 centres), and by under 1% when relaxed further (10). In the first two of those tests, weaker couplings changed by up to 11% and 6%. All of those were at the Γ point. For five more centres in smaller cells of InGaZnO₄, In₂O₃ and ZnO, three of them at a mean-value point, the higher cutoff and finer grids changed none by over 4%. In narrower gaps the spin reaches further, and the errors are larger: for Se⁺ in Si, in PBEsol, 512 sites on a mesh changed the nearest Si's coupling by about 20%, and a weaker one by over a factor of two. Each PAW file was tested on a few small radicals or free ions, against all-electron X2C in PySCF in the same functional, with the coupling's operator by our own code. Each isotope below has VASP's error in a for the worst test with s-like spin, and for the worst with pure p or d spin, whose a comes from polarisation alone, where there was such a test. Those errors are percentages of the all-electron HSE06 value, and a positive one lies on the side away from zero. With p or d spin, much of r²SCAN's and PBEsol's difference from HSE06 in a is this error in the core's treatment, so b and the atoms' spins compare the functionals more fairly. The field gradients weren't tested in that way. Quadrupole couplings of B, Zn, Ga, Ge and In may be somewhat off. Searching 61 defects again, with three times the random moves, found a lower state at 7 of their 183 stable charges (4%).", "definitions": "Couplings are for H = S·A·I, with the state's whole spin S, and include the sign of the isotope's magnetic moment. The isotropic part a is the contact term. The axial part b is half of the dipolar principal value of largest size, so an axial tensor has a + 2b along its axis and a − b across it. At g = 2, 28.0 MHz splits a line by 1 mT. Vzz is the electric field gradient's principal value of largest size, and η is |Vxx − Vyy|/|Vzz|. In the methods other than HSE06, b and Vzz are from the principal values whose axes lie nearest to HSE06's. An atom's spin is the net spin, in electrons, of all the space that is nearer to it than to any other atom, so a vacancy's is shared among its neighbours. The parts by angular momentum are those within its PAW sphere, which misses much of a diffuse orbital and can take in some of a neighbour's. Places are in Å from the defect's middle. They and the axes are in the Cartesian frame of the primitive cell below. A small v is a vacancy.", "notes": ["In the search this charge was never the lowest, at any Fermi level in the gap, so it would be seen only out of equilibrium, as after light or irradiation.", "In HSE06 25% of the net spin lies on the half of the cell's atoms that are furthest from the defect and from its main spins, so the cell is too small for this state, and its couplings would be quite different in a real crystal.", "Spin lies in the d shell of La. Except in high-spin d⁵ and octahedral d³, the missing orbital term can change its couplings by up to a factor of three, or even their sign."], "structure_in_HSE06": {"in_words": "One Si lies 0.92 Å from a 7-fold site of La, with 4 O at 1.65 to 1.68 Å. One F lies on a 6-fold site of O, with 5 La at 2.55 to 2.89 Å and 6 O at 2.94 to 3.24 Å. Those two atoms are 3.56 Å apart.", "atoms_as_element_x_y_z_spin": ["Si -1.09 0.64 -1.25 0.00", "F 1.09 -0.64 1.25 0.00", "O 0.31 1.43 -0.92 0.00", "O -2.49 1.44 -0.93 0.00", "O -1.08 -0.97 -0.89 0.04", "O -1.09 0.60 -2.93 0.00", "La 2.90 -1.68 2.72 0.00", "La 2.81 0.64 -0.35 0.00", "La 0.78 -2.77 -0.43 0.15", "La -1.22 -1.65 2.66 0.00", "La 0.82 1.85 2.70 0.00", "O 0.84 -2.71 3.32 0.00", "O 2.76 0.63 3.34 0.00", "O 2.81 -1.63 -1.00 0.00", "O -1.09 0.63 3.29 0.00", "La -3.12 1.75 -3.59 0.00", "La 0.90 1.79 -3.61 0.00", "La -1.13 -1.77 -3.52 0.11", "O 4.69 -0.49 1.15 0.00", "O 2.81 -3.88 1.19 0.00", "O -1.06 3.30 1.29 0.00", "O -3.37 -0.72 1.32 0.00", "O 2.59 2.77 1.05 0.00", "O -1.10 -3.70 1.12 0.03"]}, "spin_on_all_atoms_by_element": {"HSE06": {"F": 0.0, "La": 0.55, "O": 0.45, "Si": 0.0}, "DD-PBE0": {"F": 0.0, "La": 0.55, "O": 0.45, "Si": 0.0}, "r²SCAN": {"F": 0.0, "La": 0.57, "O": 0.42, "Si": 0.0}, "PBEsol": {"F": 0.0, "La": 0.58, "O": 0.41, "Si": 0.0}}, "isotopes": {"²⁹Si": {"I": "1/2", "γ/2π_MHz/T": -8.465, "natural_abundance_percent": 4.6832, "tests_on_radicals": {"with s-like spin": {"all_electron_a_in_HSE06_MHz": -416, "VASP's_error_percent": {"HSE06": 1, "r²SCAN": -5, "PBEsol": 2}}, "with pure p spin": {"all_electron_a_in_HSE06_MHz": -145, "VASP's_error_percent": {"HSE06": 3, "r²SCAN": -15, "PBEsol": 8}}, "VASP's_error_in_b_in_HSE06_percent": -1}}, "¹⁹F": {"I": "1/2", "γ/2π_MHz/T": 40.078, "natural_abundance_percent": 100.0, "tests_on_radicals": {"with s-like spin": {"all_electron_a_in_HSE06_MHz": 999, "VASP's_error_percent": {"HSE06": -1, "r²SCAN": 7, "PBEsol": 0}}, "with pure p spin": {"all_electron_a_in_HSE06_MHz": 153, "VASP's_error_percent": {"HSE06": 32, "r²SCAN": 205, "PBEsol": 59}}, "VASP's_error_in_b_in_HSE06_percent": 1}}, "¹³⁹La": {"I": "7/2", "γ/2π_MHz/T": 6.061, "Q_barn": 0.2, "natural_abundance_percent": 99.91, "tests_on_radicals": {"with pure d spin": "none", "with s-like spin": {"all_electron_a_in_HSE06_MHz": 2920, "VASP's_error_percent": {"HSE06": -8, "r²SCAN": -11, "PBEsol": -17}}, "VASP's_error_in_b_in_HSE06_percent": -2}}, "¹⁷O": {"I": "5/2", "γ/2π_MHz/T": -5.774, "Q_barn": -0.0256, "natural_abundance_percent": 0.038, "tests_on_radicals": {"with s-like spin": {"all_electron_a_in_HSE06_MHz": -275, "VASP's_error_percent": {"HSE06": 3, "r²SCAN": 15, "PBEsol": 6}}, "with pure p spin": {"all_electron_a_in_HSE06_MHz": -58.8, "VASP's_error_percent": {"HSE06": 5, "r²SCAN": 69, "PBEsol": 19}}, "VASP's_error_in_b_in_HSE06_percent": 2}}}, "about_the_shells": "No symmetry was imposed on the runs. The approximate point group has those of the crystal's operations that keep the nearby atoms within 0.07 Å (0.2 Å in a flexible network, if its bonds match), and the main spins and their couplings within 15%, in HSE06 or on a mesh if one was run. Spins and tensors are averaged over it, since the supercell and its k-point often have less symmetry than the defect. Where they split like nuclei by more than that, the group found is too low. A shell is the nuclei of one element that lie about as far from the defect's middle and whose principal values match within about 5% of the largest, by symmetry or by chance. Its values are their mean, and its place, neighbours and axis are those of one of them. Only the defect's own atoms, those with the most spin and the most strongly coupled are given, and none that lies nearly as close to the defect's image in the next cell. The values are for one frozen structure, whose spin can be gathered on fewer atoms than ESR finds. A real centre that hops or tunnels between like distortions shows their average, and one on another of the host's sites may differ.", "approximate_point_group": "C1", "shells": [{"nucleus": "²⁹Si", "count": 1, "role": "the defect's own", "place_Å": "-1.09 0.64 -1.25", "from_the_nearest_atom_with_the_most_spin_Å": 3.97, "neighbours": "4 O at 1.65 to 1.68 Å", "spin_on_each_atom": {"HSE06": 0.004, "DD-PBE0": 0.004, "r²SCAN": 0.003, "PBEsol": 0.004}, "spin_in_its_sphere_in_HSE06": {"s": 0.002, "p": 0.001, "d": 0.001}, "isotropic_a_MHz": {"HSE06": -15.4, "DD-PBE0": -15.4, "r²SCAN": -14.1, "PBEsol": -15.3}, "axial_b_MHz": {"HSE06": -0.33, "DD-PBE0": -0.33, "r²SCAN": -0.33, "PBEsol": -0.21}, "principal_values_in_HSE06_MHz": [-16.1, -15.2, -15.0], "axis_of_b_in_HSE06": "-0.05 0.88 -0.47"}, {"nucleus": "¹⁹F", "count": 1, "role": "the defect's own", "place_Å": "1.09 -0.64 1.25", "from_the_nearest_atom_with_the_most_spin_Å": 2.73, "neighbours": "5 La at 2.55 to 2.89 Å", "spin_on_each_atom": {"HSE06": 0.002, "DD-PBE0": 0.002, "r²SCAN": 0.002, "PBEsol": 0.002}, "isotropic_a_MHz": {"HSE06": 2.35, "DD-PBE0": 2.4, "r²SCAN": 3.35, "PBEsol": 3.64}, "core's_part_of_a_in_HSE06_MHz": 0.07, "axial_b_MHz": {"HSE06": -0.43, "DD-PBE0": -0.43, "r²SCAN": -0.47, "PBEsol": -0.39}, "principal_values_in_HSE06_MHz": [2.89, 2.68, 1.5], "axis_of_b_in_HSE06": "0.18 0.73 -0.66"}, {"nucleus": "¹³⁹La", "count": 1, "role": "the one with the most spin in HSE06", "place_Å": "0.78 -2.77 -0.43", "neighbours": "6 O at 2.33 to 2.83 Å and 1 F at 2.73 Å", "spin_on_each_atom": {"HSE06": 0.147, "DD-PBE0": 0.147, "r²SCAN": 0.149, "PBEsol": 0.138}, "spin_in_its_sphere_in_HSE06": {"s": 0.002, "p": 0.007, "d": 0.055, "f": 0.012}, "isotropic_a_MHz": {"HSE06": 65.9, "DD-PBE0": 64.9, "r²SCAN": 75.8, "PBEsol": 66.6}, "axial_b_MHz": {"HSE06": 11.8, "DD-PBE0": 12.1, "r²SCAN": 11.0, "PBEsol": 11.5}, "principal_values_in_HSE06_MHz": [89.6, 54.9, 53.3], "axis_of_b_in_HSE06": "0.86 0.29 0.41"}, {"nucleus": "¹³⁹La", "count": 1, "place_Å": "-1.13 -1.77 -3.52", "from_the_nearest_atom_with_the_most_spin_Å": 3.76, "neighbours": "7 O at 2.32 to 2.88 Å", "spin_on_each_atom": {"HSE06": 0.115, "DD-PBE0": 0.114, "r²SCAN": 0.111, "PBEsol": 0.107}, "spin_in_its_sphere_in_HSE06": {"s": 0.002, "p": 0.004, "d": 0.049, "f": 0.008}, "isotropic_a_MHz": {"HSE06": 63.0, "DD-PBE0": 62.5, "r²SCAN": 60.2, "PBEsol": 64.7}, "axial_b_MHz": {"HSE06": 4.65, "DD-PBE0": 4.98, "r²SCAN": 4.49, "PBEsol": 5.56}, "principal_values_in_HSE06_MHz": [72.3, 61.3, 55.4], "axis_of_b_in_HSE06": "-0.03 0.79 -0.61"}, {"nucleus": "¹³⁹La", "count": 1, "place_Å": "-3.02 -2.71 -0.37", "from_the_nearest_atom_with_the_most_spin_Å": 3.8, "neighbours": "7 O at 2.40 to 2.86 Å", "spin_on_each_atom": {"HSE06": 0.126, "DD-PBE0": 0.125, "r²SCAN": 0.127, "PBEsol": 0.119}, "spin_in_its_sphere_in_HSE06": {"s": 0.001, "p": 0.006, "d": 0.047, "f": 0.01}, "isotropic_a_MHz": {"HSE06": 34.3, "DD-PBE0": 33.5, "r²SCAN": 39.6, "PBEsol": 35.8}, "axial_b_MHz": {"HSE06": 10.6, "DD-PBE0": 10.9, "r²SCAN": 10.2, "PBEsol": 10.3}, "principal_values_in_HSE06_MHz": [55.5, 24.4, 23.0], "axis_of_b_in_HSE06": "0.84 -0.31 -0.45"}, {"nucleus": "¹³⁹La", "count": 1, "place_Å": "-5.08 -1.60 -3.43", "from_the_nearest_atom_with_the_most_spin_Å": 6.69, "neighbours": "7 O at 2.33 to 2.77 Å", "spin_on_each_atom": {"HSE06": 0.005, "DD-PBE0": 0.005, "r²SCAN": 0.007, "PBEsol": 0.008}, "spin_in_its_sphere_in_HSE06": {"d": 0.003, "f": 0.002}, "isotropic_a_MHz": {"HSE06": 24.6, "DD-PBE0": 24.8, "r²SCAN": 22.7, "PBEsol": 26.1}, "axial_b_MHz": {"HSE06": -0.39, "DD-PBE0": -0.39, "r²SCAN": -0.4, "PBEsol": -0.37}, "principal_values_in_HSE06_MHz": [25.1, 24.8, 23.8], "axis_of_b_in_HSE06": "-0.34 0.04 0.94"}, {"nucleus": "¹³⁹La", "count": 1, "place_Å": "2.86 -1.58 -3.44", "from_the_nearest_atom_with_the_most_spin_Å": 3.85, "neighbours": "7 O at 2.34 to 2.79 Å", "spin_on_each_atom": {"HSE06": 0.005, "DD-PBE0": 0.005, "r²SCAN": 0.007, "PBEsol": 0.009}, "spin_in_its_sphere_in_HSE06": {"d": 0.003, "f": 0.002}, "isotropic_a_MHz": {"HSE06": 24.0, "DD-PBE0": 24.2, "r²SCAN": 22.1, "PBEsol": 25.4}, "axial_b_MHz": {"HSE06": -0.38, "DD-PBE0": -0.37, "r²SCAN": -0.39, "PBEsol": -0.34}, "principal_values_in_HSE06_MHz": [24.5, 24.3, 23.2], "axis_of_b_in_HSE06": "0.40 0.14 0.91"}, {"nucleus": "¹⁷O", "count": 1, "place_Å": "-3.13 -2.70 -2.80", "from_the_nearest_atom_with_the_most_spin_Å": 4.57, "neighbours": "4 La at 2.32 to 2.43 Å", "spin_on_each_atom": {"HSE06": 0.08, "DD-PBE0": 0.08, "r²SCAN": 0.075, "PBEsol": 0.068}, "spin_in_its_sphere_in_HSE06": {"p": 0.017}, "isotropic_a_MHz": {"HSE06": -2.62, "DD-PBE0": -2.47, "r²SCAN": -4.65, "PBEsol": -0.31}, "core's_part_of_a_in_HSE06_MHz": 3.04, "axial_b_MHz": {"HSE06": -4.27, "DD-PBE0": -4.28, "r²SCAN": -4.26, "PBEsol": -3.27}, "principal_values_in_HSE06_MHz": [-11.2, 1.76, 1.53], "axis_of_b_in_HSE06": "0.80 -0.49 0.34", "quadrupole_coupling_eQVzz/h_MHz": {"HSE06": 0.98, "DD-PBE0": 0.98, "r²SCAN": 0.91, "PBEsol": 0.83}, "η_in_HSE06": 0.84}], "agreement_between_methods": {"about": "Each is against HSE06. The overlap is 1 − Σ|s − s′|/Σ(|s| + |s′|) over all atoms, and is 1 where their spins are the same. The counts and the mean are over the shells above that have a principal value of 5 MHz or more in HSE06, and the mean is of the changes' sizes, in the principal value whose axis lies nearest to that of HSE06's largest. DD-PBE0 has nearly HSE06's share of exact exchange in this host, so their agreement is little test.", "DD-PBE0": {"overlap_of_the_atoms'_spins": 1.0, "shells_with_the_same_sign_of_a": "7 of 7", "same_strongest_shell": true, "mean_change_in_the_largest_principal_value_percent": 1}, "r²SCAN": {"overlap_of_the_atoms'_spins": 0.97, "shells_with_the_same_sign_of_a": "7 of 7", "same_strongest_shell": true, "mean_change_in_the_largest_principal_value_percent": 9}, "PBEsol": {"overlap_of_the_atoms'_spins": 0.92, "shells_with_the_same_sign_of_a": "7 of 7", "same_strongest_shell": true, "mean_change_in_the_largest_principal_value_percent": 9}}, "host_crystal": {"space_group": "P-3m1", "primitive_cell_Å": ["3.9352 0.0000 0.0000", "-1.9676 3.4080 0.0000", "0.0000 0.0000 6.1270"], "supercell_matrix": [[2, 4, 0], [2, -2, 0], [-1, -2, -2]], "nearest_image_Å": 13.6}, "run_times": ["a rough start in PBEsol or PBEsol+U, an HSE06 relaxation, and the couplings in HSE06 and then in the three other methods, in VASP (120 atoms): 8,281 s on 16 vCPUs (AMD EPYC)."]}